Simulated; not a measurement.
{"formula": "Ca11Pd4Ag9", "space_group": "Cmmm", "property": "orbital make-up of the electronic states", "method": {"name": "r²SCAN, with Löwdin's projections of the states", "program": "our DFT code", "known_error": "In our tests on 61 crystals, our DFT code and VASP agreed within 0.05 eV on a centre and 1 point on a share nine times in ten, but another choice of orbitals often changes a share by 10 to 60% of itself, and typically moves a centre by 0.1 eV, or by 0.3 for an early metal's d and 0.7 for a metal's p."}, "notes": ["Our DFT code projects the states on free atoms' orbitals, made orthogonal by Löwdin's method, and our own script averages over energy, so counts and shares are approximate.", "A shell's centre is the mean energy of the middle 80% of its filled states, over all its element's atoms, and its marks are the means around their 10% and 90% points. Its count includes its share of the bonds, so a formally empty shell has one too.", "Energies are from the Fermi level, and states are counted down to −12 eV. A shell may have gaps between its marks, so its centre is a mean and needn't be a level. Weight in a distant band can pull a mark far out, and the centre too.", "Densities of states are of both spins, and are converged to about 5%, except beside narrow peaks and in dips. Those at the Fermi level are averaged over about 0.1 eV, so beside a steep edge they take in its tail.", "The empty d shell of Ca is projected on for the shares, and not for the counts.", "The d shell of Ca is wide enough to take in part of the neighbours' states, so its weight at the Fermi level can be too high."], "caution": "Some of these results are doubtful; see the notes after them.", "values": {"filled_shells": {"Pd 4d": {"electrons_per_atom": 9.7, "centre_eV": -2.92, "lower_mark_eV": -3.8, "upper_mark_eV": -2.3}, "Ag 4d": {"electrons_per_atom": 9.9, "centre_eV": -4.92, "lower_mark_eV": -5.3, "upper_mark_eV": -4.3}}, "states_at_the_fermi_level_per_eV_per_atom": 0.39, "mean_states_per_eV_per_atom_in_ranges_from_the_fermi_level": {"−1.5 to 0 eV": 0.33, "−0.3 to 0 eV": 0.38, "0 to 0.3 eV": 0.42, "0 to 1.5 eV": 0.61}, "shares_at_the_fermi_level_percent": {"Ca 3d": 44, "Pd 4d": 3, "Ag 4d": 2, "the rest": 51}, "states_at_the_fermi_level_per_eV_per_atom_of_its_element": {"Ca 3d": 0.37, "Pd 4d": 0.072, "Ag 4d": 0.026}}, "structure": {"cell": {"a": 14.27, "b": 21.388, "c": 3.746}, "sites": [["Ca", "2a", 0, 0, 0], ["Ca", "4g", 0.3002, 0, 0], ["Ca", "4i", 0, 0.1668, 0], ["Ca", "4i", 0, 0.369, 0], ["Ca", "8p", 0.2426, 0.1697, 0], ["Pd", "8q", 0.1476, 0.402, 0.5], ["Ag", "2c", 0.5, 0, 0.5], ["Ag", "8q", 0.1043, 0.2663, 0.5], ["Ag", "8q", 0.146, 0.0706, 0.5]], "relaxed_in": "r²SCAN", "starting_structure": "a calculated one from the Alexandria database"}, "ground_state": {"method": "r²SCAN", "program": "our DFT code", "energy_above_hull_meV_per_atom": 29, "magnetic_order": "none"}, "notes_on_the_results": {"notes": ["Within 1.5 eV of the Fermi level the density of states, per eV and atom and averaged over about 0.1 eV, is highest (0.76) at +1.30 eV. Within 1.5 eV of the Fermi level it is lowest (0.25) at −1.10 eV.", "The rest of the states lies in shells that aren't named, such as most elements' outer s, or in no orbital, as between the atoms. At the Fermi level it is so large that the named shells are a poor description. Most metals' empty p shells aren't projected on, so their neighbours' counts and shares take in part of that weight."]}, "run_times": {"this_property": ["Our DFT code, r²SCAN single point with density of states, 2 runs (24 atoms, 90 k-points, 648-point k-mesh for the density of states): 2.4 to 2.9 min each on 16 vCPUs (Intel Xeon).", "Of these, the runs added for the analysis of the shells (methods run: r²SCAN) used 38 vCPU-minutes.", "Of these, the runs added for the analysis of the Fermi level (methods run: r²SCAN) used 47 vCPU-minutes.", "A calculation may also rest on runs that weren't added for it."]}}